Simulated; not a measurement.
{"material": "amorphous Sb₃₀Ge₁₁Se₅₉", "family": "infrared chalcogenide glasses", "design": {"base": "Se", "second": "Sb", "second_percent": 30, "third": "Ge", "third_percent": 11, "fourth": null, "fourth_percent": 0}, "nominal_atomic_percent": {"Ge": 11.0, "Sb": 30.0, "Se": 59.0}, "method": "One cell of this glass, which learned potentials quenched from the melt and DFT then relaxed. One cell's values scatter about the glass's. The melts were cooled under a load, which was chosen to bring six trial glasses near their measured densities. So fast a quench leaves more disorder than a real glass has, and the composition may really crystallise or unmix. VASP then calculated the cells in r²SCAN+rVV10 at one k-point, without spin. A cell counts as relaxed if no force is over 0.15 eV/Å. A learned potential proposes how the ions follow a strain or a field, and directions in which it slides are pinned. That can leave one cell's modulus a fifth too high. The moduli are Voigt's averages, an upper bound. Neighbours are counted within 0.4 Å of the sum of their covalent radii but not across four-membered rings, and their means are over the atoms. The mean bond length averages each kind of bond's median. The formation energy is from the elements' crystals and molecules, whose runs had their own cutoff and k-meshes, with no correction. The electrons' responses are plain r²SCAN's. The spectrum is of independent electrons on a finer mesh, with the empty bands raised by HSE06's shift. Tauc's line is fitted where α is 100,000 to 400,000 per cm. The index is at 1550 nm, from that spectrum alone. The index leaves out the defects' absorption, below the Tauc gap or under 0.25 eV in r²SCAN. A nearly gapless cell's index can be a fifth from the others'.", "check_against_measurements": {"summary": "Against measurements on chalcogenide films and glasses, this method's mean error, and its root-mean-square error in a change, were: density 3% low and 4% (32 cases, and 1 with no value); Young's modulus 14% low and 20% (32 cases); index 7% high and 11% (18 cases); dielectric constant κ 4% high and 24% (8 cases, and 2 with no value); Tauc gap 22% low and 29% (27 cases). Over amorphous materials of all sorts, they were 1% high and 2% for 50 bond lengths, and 1% high and 13% for 53 coordination numbers. Between like materials the Tauc gap did no better than predicting no change. There were too few cases to judge dielectric constant κ. No formation energy or thermal conductivity was compared.", "properties": {"density": {"bar": "met", "least_change_taken_as_resolved": "10%"}, "Young's modulus": {"bar": "missed, with an error in a change of 20%, against a bar of 13% and 44% for predicting no change", "least_change_taken_as_resolved": "22%"}, "refractive index": {"bar": "missed, with an error in a change of 11%, against a bar of 3.5% and 22% for predicting no change", "least_change_taken_as_resolved": "13%"}, "mean bond length": {"bar": "missed, with an error in a change of 2.7% among films, against a bar of 2% and 22% for predicting no change", "least_change_taken_as_resolved": "4%"}, "mean coordination number": {"bar": "missed, with an error in a change of 13% (15% among films), against a bar of 10% and 69% for predicting no change", "least_change_taken_as_resolved": "17%"}}, "failed": {"Tauc gap, between like materials": "an error in a change of 29%, against a bar of 9% and 24% for predicting no change"}}, "atoms_in_the_cell": {"Ge": 11, "Sb": 30, "Se": 59}, "density_g_per_cm3": 4.886, "youngs_modulus_gpa": 17.666, "mean_coordination": 2.6, "mean_bond_length_angstrom": 2.565, "formation_energy_ev_per_atom": -0.188, "static_dielectric_constant": 19.552, "refractive_index": 3.059, "tauc_gap_ev": 1.365, "bulk_modulus_gpa": 14.254, "shear_modulus_gpa": 6.829, "electronic_dielectric_constant": 8.745, "hse06_gap_between_levels_at_gamma_ev": 1.505, "failures": [], "structure_from_the_learned_potential": {"cubic_cell_side_angstrom": 14.547, "positions_angstrom": {"Ge": [[1.178, 11.315, 4.701], [8.688, 11.501, 7.553], [6.436, 13.012, 4.821], [9.713, 4.119, 6.018], [11.824, 8.692, 14.102], [2.552, 4.74, 3.878], [8.284, 6.437, 3.736], [8.639, 10.584, 13.93], [11.738, 6.966, 4.692], [14.376, 14.023, 4.609], [8.127, 3.575, 11.944]], "Sb": [[3.976, 10.239, 2.48], [3.098, 13.55, 12.799], [11.257, 8.521, 7.996], [2.995, 0.721, 6.181], [2.867, 6.983, 10.178], [0.318, 6.465, 6.366], [3.769, 3.181, 7.744], [14.311, 3.904, 1.134], [8.87, 0.429, 6.761], [12.479, 14.094, 1.291], [9.868, 6.376, 11.768], [9.414, 14.041, 13.669], [3.492, 9.605, 13.294], [14.357, 10.505, 13.255], [2.214, 3.311, 10.239], [6.099, 0.89, 10.753], [12.306, 2.13, 7.673], [4.36, 3.778, 0.996], [5.497, 9.822, 8.791], [11.823, 13.715, 10.299], [3.752, 12.917, 7.683], [4.91, 14.404, 1.505], [13.646, 11.718, 7.775], [6.623, 7.849, 1.012], [6.839, 2.957, 3.959], [13.819, 6.264, 12.134], [6.182, 11.186, 11.21], [3.01, 7.797, 6.22], [11.698, 2.833, 12.25], [1.258, 1.456, 1.472]], "Se": [[9.511, 1.756, 11.19], [10.72, 8.949, 5.506], [7.33, 8.589, 3.424], [9.49, 8.434, 14.453], [2.634, 11.395, 0.529], [0.808, 5.499, 9.413], [10.54, 1.217, 0.764], [11.747, 13.185, 12.815], [12.451, 6.443, 14.383], [3.867, 4.963, 11.44], [6.129, 2.531, 8.757], [6.367, 10.276, 0.06], [5.853, 8.589, 11.064], [8.815, 11.207, 11.664], [11.468, 14.372, 6.915], [10.488, 6.195, 2.871], [7.924, 13.376, 8.764], [3.051, 2.05, 14.158], [9.654, 12.097, 0.863], [6.14, 2.643, 12.727], [14.103, 12.479, 10.241], [13.803, 9.078, 8.128], [13.165, 1.079, 3.38], [0.302, 0.281, 6.794], [13.382, 11.814, 4.549], [6.652, 12.721, 2.509], [7.732, 9.35, 7.535], [1.198, 8.293, 13.44], [14.322, 0.336, 14.197], [4.015, 7.908, 1.284], [3.754, 2.755, 3.346], [1.837, 5.435, 1.656], [3.565, 0.442, 10.594], [13.026, 10.159, 0.933], [6.64, 1.884, 1.496], [9.487, 4.583, 13.641], [1.766, 11.18, 7.108], [13.12, 1.554, 10.238], [7.921, 5.697, 5.985], [11.791, 5.26, 6.384], [12.37, 9.372, 11.903], [5.589, 13.57, 13.669], [5.99, 0.605, 5.632], [2.905, 11.369, 11.334], [9.732, 2.933, 8.121], [8.81, 12.44, 5.297], [4.218, 6.248, 4.554], [10.836, 11.059, 8.573], [0.179, 3.964, 13.07], [1.936, 13.294, 3.636], [7.218, 4.976, 2.216], [7.909, 5.352, 10.401], [1.764, 9.344, 3.567], [0.999, 4.059, 5.474], [9.514, 2.51, 4.258], [4.299, 6.479, 8.108], [13.94, 7.283, 3.998], [11.83, 4.932, 10.617], [4.9, 11.484, 5.761]]}}, "structure_relaxed_by_dft": {"cubic_cell_side_angstrom": 14.575, "positions_angstrom": {"Ge": [[1.121, 11.305, 4.568], [8.628, 11.628, 7.634], [6.348, 13.01, 5.038], [9.593, 4.164, 6.14], [11.883, 8.75, 14.111], [2.612, 4.843, 3.595], [8.229, 6.488, 3.75], [8.683, 10.596, 14.032], [11.623, 7.007, 4.831], [0.325, 14.53, 4.474], [8.065, 3.524, 12.127]], "Sb": [[3.826, 10.407, 2.701], [3.026, 13.463, 12.894], [10.919, 8.465, 8.135], [3.219, 0.873, 6.349], [2.906, 7.154, 10.117], [0.33, 6.412, 6.249], [4.053, 3.246, 7.831], [14.313, 4.001, 1.105], [8.965, 0.73, 6.885], [12.534, 14.303, 1.478], [9.958, 6.321, 11.949], [9.569, 13.998, 13.55], [3.631, 9.36, 13.478], [14.519, 10.446, 13.236], [2.419, 3.498, 10.322], [5.567, 14.491, 9.995], [12.836, 1.934, 7.623], [4.884, 3.486, 0.429], [5.411, 9.889, 8.901], [11.92, 13.654, 10.196], [3.672, 13.287, 8.222], [4.906, 14.354, 1.623], [13.534, 11.327, 7.504], [6.594, 7.878, 0.995], [6.67, 3.115, 3.926], [13.861, 6.238, 12.083], [6.232, 11.16, 11.363], [2.891, 7.948, 5.959], [11.707, 2.763, 12.245], [1.323, 1.612, 1.507]], "Se": [[9.475, 1.778, 11.218], [10.571, 8.983, 5.613], [7.281, 8.618, 3.436], [9.593, 8.49, 0.084], [2.693, 11.244, 0.49], [0.901, 5.523, 9.427], [10.541, 1.229, 0.62], [11.964, 13.245, 12.743], [12.397, 6.443, 14.322], [4.127, 5.215, 11.353], [6.133, 2.226, 8.972], [6.383, 10.35, 0.12], [5.946, 8.538, 11.102], [8.942, 11.067, 11.756], [11.451, 14.456, 6.865], [10.452, 6.198, 2.968], [8.257, 13.538, 8.988], [3.011, 1.987, 14.065], [9.651, 12.206, 0.872], [6.059, 2.511, 12.699], [14.125, 12.338, 9.878], [13.51, 8.798, 8.279], [13.135, 1.406, 3.367], [0.298, 0.439, 7.076], [13.616, 12.344, 4.229], [6.456, 12.551, 2.692], [7.625, 9.471, 7.614], [1.218, 8.179, 13.415], [14.341, 0.452, 14.298], [4.05, 7.793, 1.197], [3.844, 2.885, 3.087], [1.653, 5.696, 1.591], [3.061, 0.452, 10.718], [13.154, 10.173, 0.889], [6.765, 1.756, 1.581], [9.586, 4.467, 13.755], [1.498, 10.982, 6.913], [13.241, 1.456, 10.297], [7.79, 5.744, 5.977], [11.658, 5.325, 6.529], [12.444, 9.415, 11.915], [5.549, 13.642, 13.767], [5.844, 0.692, 5.452], [3.158, 11.326, 11.413], [9.592, 3.013, 8.194], [8.73, 12.485, 5.384], [4.222, 6.355, 4.406], [10.681, 11.014, 8.701], [0.212, 3.984, 13.062], [2.781, 12.738, 3.682], [7.227, 5.044, 2.15], [7.875, 5.389, 10.685], [1.567, 9.272, 3.397], [1.122, 4.113, 5.278], [9.424, 2.583, 4.379], [4.25, 6.742, 7.957], [13.804, 7.342, 4.055], [11.832, 4.912, 10.616], [4.973, 11.687, 6.416]]}}, "run_times": ["melt and quench on a learned NEP in LAMMPS, and an anneal on PET-MAD-S 1.6, 6 runs (100 atoms): 703 to 1,019 s each on 4 vCPUs (AMD EPYC, Intel Xeon).", "r²SCAN+rVV10 relaxation in VASP, 6 runs (100 atoms): 694 to 2,453 s each on 16 vCPUs (AMD EPYC, Intel Xeon).", "r²SCAN response to a field in VASP, 4 runs (100 atoms): 1,309 to 2,782 s each on 16 vCPUs (AMD EPYC, Intel Xeon).", "r²SCAN+rVV10 force constants in VASP, 4 runs (100 atoms): 508 to 839 s each on 16 vCPUs (AMD EPYC, Intel Xeon).", "r²SCAN+rVV10 elastic constants in VASP, 6 runs (100 atoms): 622 to 2,221 s each on 16 vCPUs (AMD EPYC, Intel Xeon).", "HSE06 levels in VASP, 4 runs (100 atoms): 199 to 405 s each on 16 vCPUs (AMD EPYC).", "r²SCAN optical spectrum in VASP, 4 runs (100 atoms): 424 to 895 s each on 16 vCPUs (AMD EPYC, Intel Xeon)."]}